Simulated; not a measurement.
{"formula": "Y5Bi4Se", "space_group": "I4/m", "property": "relaxed structure and formation energy", "method": {"name": "r²SCAN+rVV10", "program": "our DFT code", "known_error": "On compounds with a large volume per atom in our tests, it missed measured formation enthalpies by 0.06 eV per atom and volumes by 1.7% on average. Its competing phases and elements may have used one too. Put on one zero, their energies agreed within 0.13 meV per atom in nine of ten, but about one magnetic run in fifty ended in another state."}, "notes": ["A learned potential took the relaxation's first steps, and DFT finished it. No distortion of lower symmetry was looked for, except any that an order of spins or orbitals brings, so the crystal may be unstable against one.", "The values with spin–orbit coupling rest on a further run, with no atom moved. All the others leave it out. In our tests on six compounds, our DFT code and VASP differed by 0.01 eV per atom on average in the coupling's effect on the formation energy.", "The hull is built from a list of measured and predicted phases of these elements, in the same method. Most of those were relaxed by a learned potential and then loosely by DFT, which in a few left the potential's cell as it was.", "In our tests the cohesive energies of 22 transition metals missed by 0.4 eV per atom on average, and a compound carries its elements' errors in proportion.", "Without spin–orbit coupling, which lowers free atoms of Tl, Pb, Bi and Po, the cohesive energy is too high.", "The states at the Fermi level are averaged over about 0.1 eV.", "A label such as Y1 counts that element's sites, in the structure's order.", "The formation energy is relative to hcp Y (ferromagnetic in r²SCAN+rVV10, unlike the real metal; the moments lower that metal by about 40 meV per Y atom), rhombohedral Bi and trigonal Se.", "Our list of phases has no other structure of this formula, so none was compared."], "values": {"formation_energy_eV_per_atom": -1.312, "energy_above_hull_meV_per_atom": 9, "cohesive_energy_eV_per_atom": 4.77, "band_gap_eV": 0.0, "states_at_fermi_level_per_eV_per_atom": 0.23, "unenhanced_sommerfeld_coefficient_mJ_per_K2_per_mol_of_atoms": 0.54, "density_g_per_cm3": 7.61, "volume_Å3_per_atom": 29.68, "magnetic_order": "none", "formation_energy_with_spin_orbit_eV_per_atom": -1.294, "band_gap_with_spin_orbit_eV": 0.0, "states_at_fermi_level_with_spin_orbit_per_eV_per_atom": 0.24, "dimensions_of_bonding": 3, "is_polar": false, "nearest_neighbours_Å": {"Y–Se": 3.01, "Y–Bi": 3.09}, "neighbours": {"Y1": "4 Bi at 3.09 Å and 2 Se at 3.10 Å", "Y2": "1 Se at 3.01 Å and 5 Bi at 3.10 to 3.14 Å", "Bi": "6 Y at 3.09 to 3.14 Å [octahedron, angles 86 to 93°]", "Se": "6 Y (4 at 3.01 and 2 at 3.10 Å) [SeY₆ octahedron]"}, "lowest_mixture_of_other_formulas": [{"formula": "YBi", "space_group": "Fm-3m", "share_of_atoms": 0.8, "formation_energy_eV_per_atom": -1.141, "structure_is_from": "the Materials Project"}, {"formula": "YSe", "space_group": "Fm-3m", "share_of_atoms": 0.2, "formation_energy_eV_per_atom": -2.041, "structure_is_from": "the Materials Project"}], "energy_above_that_mixture_meV_per_atom": 9}, "structure": {"cell": {"a": 9.78, "c": 6.205}, "sites": [["Y", "2a", 0, 0, 0], ["Y", "8h", 0.209, 0.4007, 0], ["Bi", "8h", 0.0962, 0.699, 0], ["Se", "2b", 0, 0, 0.5]], "relaxed_in": "r²SCAN+rVV10", "before_relaxation": {"source": "a calculated one from the Alexandria database", "space_group": "I4/m", "cell": {"a": 9.843, "c": 6.256}, "sites": [["Y", "2a", 0, 0, 0], ["Y", "8h", 0.2113, 0.4002, 0], ["Bi", "8h", 0.0951, 0.698, 0], ["Se", "2b", 0, 0, 0.5]]}}, "notes_on_the_results": {"notes": ["The relaxed crystal is itself among the listed phases, one from Alexandria.", "No lower state came from starting with parallel spins."]}, "run_times": {"relaxation_and_ground_state": ["The learned potential PET-MAD, first guess at the structure, which DFT may not use (10 atoms): 14 s on 4 vCPUs (Intel Xeon).", "Our DFT code, r²SCAN+rVV10 single point, 2 runs (10 atoms): 11 s (108 k-points, light settings) and 13 s (32 k-points, spin-polarised) on 4 vCPUs (AMD EPYC).", "Our DFT code, r²SCAN+rVV10 single point, 3 runs (10 atoms): from 6 s to 11 s (both of those: 108 k-points, spin-polarised, light settings) on 16 vCPUs (AMD EPYC), summing to 25 s.", "Our DFT code, r²SCAN+rVV10 relaxation (10 atoms, 160 k-points, 5 steps): 11 s on 16 vCPUs (AMD EPYC).", "Our DFT code, r²SCAN+rVV10 single point with band energies (10 atoms, 160 k-points, bands at 112 k-points): 12 s on 16 vCPUs (AMD EPYC).", "Our DFT code, r²SCAN+rVV10 single point with density of states (10 atoms, 81 k-points, 648-point k-mesh for the density of states): 9 s on 16 vCPUs (AMD EPYC).", "Our DFT code, r²SCAN+rVV10+SOC single point with density of states (10 atoms, 81 k-points, 648-point k-mesh for the density of states): 25 s on 16 vCPUs (AMD EPYC).", "Together these used 24 vCPU-minutes."]}}